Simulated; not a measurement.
{"formula": "Rb2AgTaS4", "space_group": "Fddd", "property": "electric field gradients and quadrupole couplings", "method": {"name": "r²SCAN+rVV10", "program": "dft", "known_error": "In our tests on 74 crystals, 83 quadrupole couplings of various elements lay typically 10% from the measured ones, and within 25% four times in five, though small ones can be far off."}, "notes": ["The gradients are for atoms at rest. Vzz is the tensor's principal value of largest size. A coupling is the size of eQVzz/h, for the isotope's tabulated quadrupole moment Q (Stone, IAEA, INDC(NDS)-0833, 2021).", "Spin–orbit coupling is left out, which can move the gradients at and beside Ta. In our tests it moved some heavy elements' by next to nothing, and Bi's in Bi₂Se₃ by over half.", "The remaining notes are on the crystal's structure and ground state.", "r²SCAN+rVV10 puts Cu's and Ag's filled d levels too high, so such a compound's gap is typically 0.6 to 1.1 eV too narrow, and can close."], "values": {"sites": {"Rb": {"Vzz_1e21_V_per_m2": 1.69, "asymmetry": 0.24, "Vzz_axis": "at 74° to its shortest bond (to S)", "isotope": "87Rb", "quadrupole_coupling_size_MHz": 5.44, "highest_NQR_line_MHz": 2.75}, "Ag": {"Vzz_1e21_V_per_m2": -5.18, "asymmetry": 0.2}, "Ta": {"Vzz_1e21_V_per_m2": -4.66, "asymmetry": 0.03, "isotope": "181Ta", "quadrupole_coupling_size_MHz": 358, "highest_NQR_line_MHz": 76.6}, "S": {"Vzz_1e21_V_per_m2": 4.95, "asymmetry": 0.26, "isotope": "33S", "quadrupole_coupling_size_MHz": 8.31, "highest_NQR_line_MHz": 4.2}}}, "structure": {"origin_choice": 2, "cell": {"a": 5.923, "b": 13.451, "c": 23.282}, "sites": [["Rb", "16g", 0.125, 0.125, 0.4443], ["Ag", "8a", 0.125, 0.125, 0.125], ["Ta", "8b", 0.125, 0.125, 0.625], ["S", "32h", 0.09, 0.274, 0.9322]], "relaxed_in": "r²SCAN+rVV10", "starting_structure": "a measured one from the Crystallography Open Database"}, "ground_state": {"method": "r²SCAN+rVV10", "program": "dft", "energy_above_hull_meV_per_atom": 0, "magnetic_order": "none"}, "run_times": {"this_property": ["r²SCAN+rVV10 single point with electric field gradients (16 atoms, 120 k-points): 15 s on 16 vCPUs (AMD EPYC)."]}}